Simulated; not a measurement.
{"formula": "LaMgRh2", "space_group": "P4/mmm", "property": "plasma frequency and Fermi velocity", "method": {"name": "r²SCAN", "program": "The DFT code and BoltzTraP2 26.3.1", "known_error": "In our tests on 28 metals, its plasma frequencies missed the measured ones by 13% in the median and were mostly too high, most of all in the magnets Fe and FeSn, at 1.7 and 2.6 times the measured."}, "notes": ["BoltzTraP2 interpolated the bands from 252 irreducible k-points. The sums over the Fermi surface are at 300 K, without spin–orbit coupling. The plasma frequency is Drude's, unscreened. All electrons are taken to have one mean free path λ, which isn't calculated. Correlations that make electrons heavier are left out."], "caution": "The crystal's structure or ground state is in some doubt; see the notes after the results.", "values": {"plasma_frequency_eV": 4.69, "rms_fermi_velocity_1e5_m_per_s": 7.08, "resistivity_times_mean_free_path_1e-16_ohm_m2": 16.4, "lowest_plasma_frequency_eV": 3.35, "highest_plasma_frequency_eV": 5.23, "resistivity_times_mean_free_path_along_best_axis_1e-16_ohm_m2": 13.3, "resistivity_times_mean_free_path_along_worst_axis_1e-16_ohm_m2": 31.0}, "structure": {"cell": {"a": 4.554, "c": 3.605}, "sites": [["La", "1a", 0, 0, 0], ["Mg", "1c", 0.5, 0.5, 0], ["Rh", "2e", 0, 0.5, 0.5]], "relaxed_in": "r²SCAN", "starting_structure": "a calculated one from the Alexandria database"}, "ground_state": {"method": "r²SCAN", "program": "dft", "energy_above_hull_meV_per_atom": 58, "magnetic_order": "none"}, "notes_on_the_results": {"notes": ["The plasma frequency is 5.23 eV in the ab plane and 3.35 along c, with a root mean square of 4.69. On their own k-mesh, these sums have 0.31 states per eV and atom at the Fermi level.", "The resistivity times λ is 13.3 × 10⁻¹⁶ Ω m² in the ab plane and 31.0 along c, with a harmonic mean of 16.4.", "The remaining notes are on the crystal's structure and ground state.", "Learned potentials relaxed some other structures of this formula and put them higher, and DFT didn't calculate them, so one may still be lower."]}, "run_times": {"this_property": ["r²SCAN single point with band energies, 3 runs (4 atoms, 588 k-points): from 8 s (bands at 100 k-points) to 13 s (bands at 320 k-points) on 4 vCPUs (AMD EPYC), summing to 32 s.", "BoltzTraP2, band interpolation and Boltzmann transport, 2 runs (4 atoms): 10 s (4 bands, 100 irreducible k-points) and 13 s (6 bands, 252 irreducible k-points) on 4 vCPUs (AMD EPYC).", "Together these used 3.7 vCPU-minutes."]}}